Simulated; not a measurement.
{"formula": "Mg3CdBr8", "space_group": "R-3m", "property": "band gap", "method": {"name": "HSE06, without phonons or spin–orbit coupling, but for the values that name the coupling", "program": "dft"}, "notes": ["Coordinates of k are in the reciprocal axes of the conventional cell."], "values": {"band_gap_eV": 4.47, "gap_type": "indirect", "valence_top_at": "zone-boundary point k = (0, 0.5, 1)", "conduction_bottom_at": "Γ", "least_direct_gap_eV": 4.5, "least_direct_gap_at": "Γ", "band_gap_with_spin_orbit_eV": 4.41}, "structure": {"cell": {"a": 7.743, "c": 18.864}, "sites": [["Mg", "9d", 0.5, 0, 0.5], ["Cd", "3b", 0, 0, 0.5], ["Br", "6c", 0, 0, 0.246], ["Br", "18h", 0.1618, 0.8382, 0.0859]], "relaxed_in": "r²SCAN+rVV10", "starting_structure": "a calculated one from the Alexandria database"}, "ground_state": {"method": "r²SCAN+rVV10", "program": "dft", "energy_above_hull_meV_per_atom": 5, "band_gap_eV": 3.81, "magnetic_order": "none"}, "notes_on_the_results": {"notes": ["The gap with spin–orbit coupling is HSE06's, less the 0.06 eV that the coupling takes from the gap in r²SCAN on this structure.", "The remaining notes are on the crystal's structure and ground state.", "The crystal's relaxation began in space group C2/m with 12 atoms in the primitive cell, and ended within 0.03 Å of the higher symmetry of space group R-3m."], "on_the_method": {"known_error": "In our tests on ten ionic halides to which it gave 4 to 6 eV, HSE06 was 1.1 to 2.6 eV narrower than the measured band gap."}}, "run_times": {"this_property": ["HSE06 single point with band energies (12 atoms, 16 k-points, bands at 2 k-points): 19 s on 16 vCPUs (Intel Xeon).", "r²SCAN single point, 2 runs (12 atoms): 8 s (3×3×3 k-mesh) and 8 s (5×5×5 k-mesh) on 4 vCPUs.", "r²SCAN single point with band energies, 2 runs (12 atoms, 3×3×3 k-mesh): 8 s (bands at 20 k-points) and 12 s (bands at 40 k-points) on 4 vCPUs (AMD EPYC).", "r²SCAN+SOC single point with band energies (12 atoms, 3×3×3 k-mesh, with a search for the band edges over many further k-points): 5 s on 16 vCPUs (AMD EPYC).", "Together these used 8.8 vCPU-minutes.", "Of these, the runs added for a study of the band edges with spin–orbit coupling (methods run: r²SCAN, r²SCAN+SOC) used 3.7 vCPU-minutes.", "A calculation may also rest on runs that weren't added for it."]}}